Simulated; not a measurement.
{"formula": "IrAu4Zn5", "space_group": "P4/mmm", "property": "relaxed structure and formation energy", "method": {"name": "r²SCAN", "program": "dft", "known_error": "On alloys and other crystals with few anions or none in our tests, it missed measured formation enthalpies by 0.05 eV per atom and volumes by 1.5% on average. Its competing phases and elements may have used any of our builds. Put on one zero, their energies agreed within 0.13 meV per atom in nine of ten, but about one magnetic run in fifty ended in another state."}, "notes": ["A learned potential took the relaxation's first steps, and DFT finished it. No distortion of lower symmetry was looked for, except any that an order of spins or orbitals brings, so the crystal may be unstable against one.", "The values with spin–orbit coupling rest on a further run, with no atom moved. All the others leave it out.", "The hull is built from a list of measured and predicted phases of these elements, in the same method. Most of those were relaxed by a learned potential and then loosely by DFT, which in a few left the potential's cell as it was.", "In our tests the cohesive energies of 22 transition metals missed by 0.4 eV per atom on average, and a compound carries its elements' errors in proportion.", "The states at the Fermi level are averaged over about 0.1 eV.", "A label such as Au1 counts that element's sites, in the structure's order.", "The formation energy is relative to fcc Ir, fcc Au and hcp Zn.", "Our list of phases has no other structure of this formula, so none was compared."], "values": {"formation_energy_eV_per_atom": -0.227, "energy_above_hull_meV_per_atom": 12, "cohesive_energy_eV_per_atom": 3.04, "band_gap_eV": 0.0, "states_at_fermi_level_per_eV_per_atom": 0.24, "unenhanced_sommerfeld_coefficient_mJ_per_K2_per_mol_of_atoms": 0.56, "density_g_per_cm3": 14.3, "volume_Å3_per_atom": 15.18, "magnetic_order": "none", "formation_energy_with_spin_orbit_eV_per_atom": -0.229, "band_gap_with_spin_orbit_eV": 0.0, "states_at_fermi_level_with_spin_orbit_per_eV_per_atom": 0.24, "dimensions_of_bonding": 3, "is_polar": false, "nearest_neighbours_Å": {"Ir–Zn": 2.6, "Au–Zn": 2.72}, "neighbours": {"Ir": "8 Zn at 2.60 Å, 4 Ir at 3.05 Å and 2 Au at 3.13 Å", "Au1": "8 Zn (4 at 2.73 and 4 at 2.74 Å), 4 Au at 3.05 Å and 1 Ir at 3.13 Å", "Au2": "8 Zn (4 at 2.72 and 4 at 2.74 Å) and 4 Au at 3.05 Å", "Zn1": "8 Au at 2.72 Å and 4 Zn at 3.05 Å", "Zn2": "4 Ir at 2.60 Å, 4 Au at 2.74 Å and 5 Zn (1 at 2.89 and 4 at 3.05 Å)", "Zn3": "8 Au (4 at 2.73 and 4 at 2.74 Å) and 4 Zn at 3.05 Å"}, "lowest_mixture_of_other_formulas": [{"formula": "AuZn", "space_group": "P2_13", "share_of_atoms": 0.45, "formation_energy_eV_per_atom": -0.232, "structure_is_by_analogy": true}, {"formula": "Ir2AuZn4", "space_group": "Cmmm", "share_of_atoms": 0.35, "formation_energy_eV_per_atom": -0.275, "structure_is_by_analogy": true}, {"formula": "Au5Zn3", "space_group": "Ibam", "share_of_atoms": 0.2, "formation_energy_eV_per_atom": -0.192, "structure_is_from": "the Materials Project"}], "energy_above_that_mixture_meV_per_atom": 12}, "structure": {"cell": {"a": 3.052, "c": 16.297}, "sites": [["Ir", "1a", 0, 0, 0], ["Au", "2g", 0, 0, 0.1921], ["Au", "2g", 0, 0, 0.3982], ["Zn", "1d", 0.5, 0.5, 0.5], ["Zn", "2h", 0.5, 0.5, 0.0887], ["Zn", "2h", 0.5, 0.5, 0.2949]], "relaxed_in": "r²SCAN", "before_relaxation": {"source": "a calculated one from the Alexandria database", "space_group": "P4/mmm", "cell": {"a": 3.094, "c": 16.473}, "sites": [["Ir", "1a", 0, 0, 0], ["Au", "2g", 0, 0, 0.1926], ["Au", "2g", 0, 0, 0.3976], ["Zn", "1d", 0.5, 0.5, 0.5], ["Zn", "2h", 0.5, 0.5, 0.0881], ["Zn", "2h", 0.5, 0.5, 0.2944]]}}, "notes_on_the_results": {"notes": ["The AuZn in the mixture lies 10 meV per atom below a measured form, which is in space group Pm-3m (COD 1510322).", "No lower state came from starting with parallel or opposed spins."]}, "run_times": {"relaxation_and_ground_state": ["The learned potential PET-MAD, first guess at the structure, which DFT may not use (10 atoms): 13 s on 4 vCPUs (AMD EPYC).", "r²SCAN single point, 6 runs (10 atoms): from 9 s (256 k-points, light settings) to 19 s (576 k-points) on 4 vCPUs (AMD EPYC), summing to 89 s.", "r²SCAN single point, 4 runs (20 atoms, 128 k-points, spin-polarised, light settings): 12 to 17 s each on 16 vCPUs (AMD EPYC), summing to 62 s.", "r²SCAN relaxation, 2 runs (10 atoms): 11 s (288 k-points, 5 steps) and 16 s (576 k-points, 8 steps) on 16 vCPUs (AMD EPYC).", "r²SCAN single point with band energies (10 atoms, 324 k-points, bands at 162 k-points): 11 s on 16 vCPUs (AMD EPYC).", "r²SCAN single point with density of states (10 atoms, 162 k-points, 1,296-point k-mesh for the density of states): 20 s on 4 vCPUs (AMD EPYC).", "r²SCAN+SOC single point with density of states (10 atoms, 162 k-points, 1,296-point k-mesh for the density of states): 27 s on 16 vCPUs (AMD EPYC).", "Together these used 42 vCPU-minutes."]}}